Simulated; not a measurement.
{"property": "capture of carriers at a defect's level", "host": "crystalline InGaZnO₄, with Ga and Zn ordered in rows", "formula": "InGaZnO4", "space_group": "P2/m", "defect": "N on a site of O next to a vacancy of In", "symbol": "N_O–v_In", "level": "(-2/-3)", "series": ["Capture at the levels of N_O–v_In in crystalline InGaZnO₄, with Ga and Zn ordered in rows", "Capture at the (-2/-3) level of N_O in crystalline InGaZnO₄, with Ga and Zn ordered in rows, alone and with a neighbouring defect", "Capture at the (-2/-3) level of v_In in crystalline InGaZnO₄, with Ga and Zn ordered in rows, alone and with a neighbouring defect"], "method": "Every value is calculated by DFT, and not measured, in our plane-wave PAW DFT code. Each is under its method's name: the screened hybrid HSE06; DD-r²SCAN, which is r²SCAN with a share of 1/ε∞ = 0.247 of unscreened exact exchange; the middle-range hybrid HISS; or plain r²SCAN, whose gap is too narrow. The cell has 168 sites, on r²SCAN's lattice, with one mean-value k-point and smooth cutoffs centred on 510 eV (HSE06 and HISS) and 540 eV (DD-r²SCAN and r²SCAN). Each charge's start came from a search of many sites, shapes and spins in r²SCAN and HSE06, on an earlier build. HSE06 relaxed those starts. To find two states that a downhill path joins, one charge's structure is then given the other charge and relaxed. Each method relaxed both states at those spins, and followed each along the line through the minima, with closed shells kept unpolarised. Lower electronic states were searched for at both minima's structures, and not at the other points. The points take a looser SCF tolerance than the default, which moved a test's energy by under 0.2 meV. Where the carrier leaves its orbital on the defect, the difference of the two curves is extended as a straight line. Levels have Kumagai and Oba's correction (Phys. Rev. B 89, 195205), and count from that method's own band edges. The ions beyond the cell are added, as a second vibration that a point charge displaces, to the relaxation energies, Huang–Rhys factors, light, barriers and cross-sections. Cross-sections follow Alkauskas, Yan and Van de Walle (Phys. Rev. B 90, 075202), on each method's anharmonic curves. All take HSE06's electron–phonon coupling with the bands within 26 meV of the edge, uncorrected for the cell's charge, and a point charge's Sommerfeld factor at HSE06's harmonic mean mass. That analysis is by our own code. There is no spin–orbit coupling, dispersion term, vibrational entropy or narrowing of the gap by vibrations.", "lab_check": {"result": "This kind missed most of the marks that were set before it was compared with measurements. Only its levels passed. The figures are HSE06's, mostly for Si, Ge and GaN, and no gate oxide or silicon nitride was checked.", "levels": "Passed in HSE06 and DD-r²SCAN, and missed in the other two. 55 of 57 were found, and missed by 0.13 eV on average (10% of the gap), and by up to 0.67. DD-r²SCAN's missed by 0.13, HISS's by 0.18 and r²SCAN's by 0.28. Differences within a host missed by 0.14 eV, which is 90% of their mean size, though those over 0.2 eV had the right sign in 93% of pairs. The only three in oxides (Ga₂O₃ and ZnO) were all about 0.4 eV too shallow (34 to 71% of their depth). HSE06's gaps of GaN and AlN are 8% too narrow, and the other hybrids' 5 to 16% too wide. Oxides' gaps may be further off.", "relaxation_energies": "Missed. 20 were too large by 0.17 eV on average (53% of the measured mean), as an offset and not a factor, and the other hybrids' were larger still. In GaN about 0.07 eV of that comes from how the measured ones are defined. Changes within a host were good to 28%, and those over 0.1 eV had the right sign in 96% of pairs. Ten phonon energies were 37% too low, largely as they leave out the ions beyond the cell.", "light": "Missed. All 16 energies were too low, by 0.45 eV on average (17%; DD-r²SCAN's missed by 12% and HISS's by 11%) and by up to 1.3 in ZnO, though changes over 0.2 eV within a host all had the right sign. Ten widths in GaN were within 11% on average, but their order was unreliable.", "cross_sections": "Missed badly. 30 of 44 got a value. The 16 that release under three times their relaxation energy were off by a median factor of 10, and by up to 10⁵. The other 14 were off by a median factor of about 6,000, and by up to 10¹⁰ or more, nearly all too low, as were all 7 at attractive centres.", "barriers": "Missed. The cross-sections' own had a value for only 11, which missed by 0.02 eV on average, or as much as their size. Of the 16 classical barriers on the curves, 8 were under 0.1 eV, and the rest were 0.12 to 2.3 eV. So a high barrier or a small cross-section here doesn't show that the real capture is slow."}, "known_error": "A random sample, of 69 levels of 25 defects, was repeated in HSE06 in a cell about twice as large, at one k-point. In gaps over 2 eV the levels moved by 0.3% of the gap on average, the relaxation energies by 1.5% of their mean and the barriers by 5% of theirs. In narrower gaps those were 1.3%, 7% and 27%, the last mostly in a few cases. Cross-sections typically moved under twofold, but at worst by over 10⁵ (in Ge). By the later, fuller set of those repeats, about one in nine distances between the minima, and one in seven Huang–Rhys factors, moved by 10% or more. Searching 26 crossings in all coordinates changed their barriers by about 20% of their mean, and lowered 5 by over 0.1 eV. In a small cell, VASP's HSE06 repeated 172 sums of the two relaxation energies to 0.3% of their mean in the wider gaps, and to 0.5% in the narrower. In one more it ended in another electronic state, and was 55% higher. A barrier that rests on an extended curve is rough. Searching 61 defects again, with three times the random moves, found a lower state at 7 of their 183 stable charges (4%).", "definitions": "Q is the mass-weighted distance along the straight line from the higher charge's minimum (x = 0) to the lower's (x = 1). A charge's relaxation energy is its energy at the other's structure above its own minimum. Its phonon energy is from the cell's curvature along Q about that minimum, and its Huang–Rhys factor counts the phonons in its relaxation. A barrier on the curves is the least classical energy at which the two states meet, with the carrier at its band's edge. Tunnelling or a crossing off the line can make a real activation energy far lower, and a repulsive centre's field adds to it. Marcus's is (released − λ)²/4λ, for the mean relaxation energy λ, where the two are within twofold. A capture is inverted if it releases more than the final charge's relaxation energy. Light's energies are vertical ones, between the level and that band's edge. They're given where they lie in the gap and both charges keep the carrier on the defect, and don't show that it glows. A width is at half height, for a Gaussian. It takes one vibration along the line for all those in the cell, and so is narrower than they would give wherever soft and stiff ones both take part. A cross-section is for direct capture by many phonons alone, into one final structure, and is the coefficient over √(3kT/m), with the density-of-states mass. It leaves out capture through excited or hydrogen-like states, other vibrations, Auger capture and light, so a real one can be far larger. The carrier is taken to be in its band, though many oxides trap holes by themselves. A host's atom between the sites, with an empty site beside it, has sometimes just swung aside by about 1 Å, with its bonds whole. A small v is a vacancy.", "notes_with_values_in_HSE06_unless_they_name_another_method": ["Some of these results are doubtful; see the notes after them."], "band_gap_eV": {"HSE06": 3.02, "DD-r²SCAN": 4.08, "HISS": 4.04, "r²SCAN": 1.79}, "level_above_valence_band_eV": {"HSE06": 2.02, "DD-r²SCAN": 2.62, "HISS": 2.55, "r²SCAN": 1.27}, "distance_between_the_minima_u½Å": {"HSE06": 2.57, "DD-r²SCAN": 2.78, "HISS": 3.01, "r²SCAN": 2.01}, "longest_move_of_an_atom_Å": {"HSE06": 0.13, "DD-r²SCAN": 0.15, "HISS": 0.17, "r²SCAN": 0.1}, "part_of_each_relaxation_energy_from_ions_beyond_the_cell_eV": 0.26, "states": [{"charge": -2, "net_spin_μB": 2, "structure_in_HSE06": "One N lies on a 4-fold site of O, with 1 Zn at 2.08 Å, 2 In at 2.19 Å and 1 O at 2.69 Å. A 6-fold site of In is empty, 2.36 Å from the N.", "relaxation_energy_eV": {"HSE06": 0.86, "DD-r²SCAN": 0.97, "HISS": 1.08, "r²SCAN": 0.58}, "phonon_energy_meV": {"HSE06": 28, "DD-r²SCAN": 28, "HISS": 27, "r²SCAN": 28}, "Huang_Rhys_factor": {"HSE06": 25.0, "DD-r²SCAN": 29.0, "HISS": 34.0, "r²SCAN": 15.0}}, {"charge": -3, "net_spin_μB": 1, "structure_in_HSE06": "One N lies on a 4-fold site of O, with 1 Zn at 1.91 Å and 2 In at 2.11 Å. A 6-fold site of In is empty, 2.43 Å from the N.", "relaxation_energy_eV": {"HSE06": 1.04, "DD-r²SCAN": 1.19, "HISS": 1.33, "r²SCAN": 0.73}, "phonon_energy_meV": {"HSE06": 33, "DD-r²SCAN": 33, "HISS": 33, "r²SCAN": 32}, "Huang_Rhys_factor": {"HSE06": 28.0, "DD-r²SCAN": 32.0, "HISS": 36.0, "r²SCAN": 19.0}}], "electron_capture": {"reaction": "N_O–v_In(-2) + e⁻ → N_O–v_In(-3)", "centre": "repulsive", "energy_released_eV": {"HSE06": 1.0, "DD-r²SCAN": 1.47, "HISS": 1.5, "r²SCAN": 0.52}, "barrier_on_the_curves_eV": {"HSE06": 0.0, "DD-r²SCAN": 0.01, "HISS": 0.0, "r²SCAN": 0.01}, "Marcus's_barrier_eV": {"HSE06": 0.0, "DD-r²SCAN": 0.04, "HISS": 0.02, "r²SCAN": 0.01}, "emitted_light_eV": {"DD-r²SCAN": 0.28, "HISS": 0.17}, "absorbed_light_that_frees_the_carrier_eV": {"HSE06": 1.86, "DD-r²SCAN": 2.43, "HISS": 2.58, "r²SCAN": 1.11}, "direct_multiphonon_cross_section_at_300_K_cm²": {"HSE06": 1.7e-18, "DD-r²SCAN": 1.5e-18, "HISS": 2.1e-18, "r²SCAN": 6.9e-19}, "its_range_among_the_hybrids_in_decades": 0.1, "in_HSE06": {"coupling_eV_per_u½Å": 0.0097, "coupling_taken_at": "N_O–v_In(-3)", "Sommerfeld_factor_at_300_K": 0.0024, "coefficient_at_300_K_cm³_per_s": 4e-11, "cross_section_cm²": {"150 K": 3.4e-19, "450 K": 3.3e-18}, "its_activation_energy_near_300_K_eV": 0.05}}, "hole_capture": {"reaction": "N_O–v_In(-3) + h⁺ → N_O–v_In(-2)", "centre": "attractive", "energy_released_eV": {"HSE06": 2.02, "DD-r²SCAN": 2.62, "HISS": 2.55, "r²SCAN": 1.27}, "barrier_rests_on_an_extended_curve_in": "HSE06, DD-r²SCAN, HISS and r²SCAN", "Marcus's_barrier_eV": {"HSE06": 0.3, "DD-r²SCAN": 0.55, "HISS": 0.37, "r²SCAN": 0.14}, "emitted_light_eV": {"HSE06": 1.16, "DD-r²SCAN": 1.65, "HISS": 1.46, "r²SCAN": 0.68}, "its_width_at_0_K_eV": {"HSE06": 0.42, "DD-r²SCAN": 0.44, "HISS": 0.46, "r²SCAN": 0.36}, "absorbed_light_that_frees_the_carrier_eV": {"DD-r²SCAN": 3.8, "HISS": 3.87}, "doubts_on_the_cross_section": "An attractive centre often captures much faster through its hydrogen-like states.", "direct_multiphonon_cross_section_at_300_K_cm²": {"HSE06": 8.2e-18, "DD-r²SCAN": 1.3e-21, "HISS": 1.9e-19, "r²SCAN": 3.4e-15}, "its_range_among_the_hybrids_in_decades": 3.8, "in_HSE06": {"coupling_eV_per_u½Å": 0.028, "coupling_taken_at": "N_O–v_In(-2)", "Sommerfeld_factor_at_300_K": 53.0, "coefficient_at_300_K_cm³_per_s": 6.7e-11, "cross_section_cm²": {"150 K": 3.2e-18, "450 K": 3.1e-17}, "its_activation_energy_near_300_K_eV": 0.07}}, "agreement_between_methods": {"the_level_lies": {"in the gap's upper half": "HSE06, DD-r²SCAN, HISS and r²SCAN"}, "the_lower_barrier_on_the_curves_is": {"the electron's": "HSE06, DD-r²SCAN, HISS and r²SCAN"}, "the_electron's_capture_is": {"not inverted": "HSE06 and r²SCAN", "inverted": "DD-r²SCAN and HISS"}, "the_hole's_capture_is": {"inverted": "HSE06, DD-r²SCAN, HISS and r²SCAN"}, "range_of_λ_among_the_hybrids_as_percent_of_its_mean": 24}, "atoms_in_HSE06": {"orbital_that_takes_the_carrier": "By Löwdin's projections at x = 0.5 and one k-point, which can make like atoms differ, it has 54% on N1 (mostly p), 10% on O6 (mostly p) and 7% on Zn1 (mostly d), and 2% on the half of the atoms that is furthest from the defect.", "bonds_and_near_distances_that_change_most_Å_from_-2_to_-3": ["Zn1–N1 2.084 → 1.914", "Zn1–O10 2.164 → 2.315", "Zn2–O9 2.388 → 2.268", "Ga2–O7 2.189 → 2.073", "Ga1–O8 2.188 → 2.075", "O2–N1 3.111 → 3.198", "O5–N1 3.119 → 3.203", "In2–N1 2.194 → 2.110", "O1–N1 4.763 → 4.840"], "shortest_distances_between_a_vacancy's_neighbours_Å": ["O–O 3.15 → 3.14 (2.86 in the perfect crystal)", "O–O 3.15 → 3.15 (2.86 in the perfect crystal)", "O–N 3.11 → 3.20 (2.86 in the perfect crystal)", "O–N 3.12 → 3.20 (2.86 in the perfect crystal)", "O–O 3.25 → 3.28 (2.95 in the perfect crystal)", "O–O 3.26 → 3.28 (2.95 in the perfect crystal)"], "columns": "atom | place at x = 0, in Å from the defect's middle | move to x = 1, in Å | moments at x = 0 and 1, in μB | Bader charges likewise", "nearest_atoms": ["N1 | 0.91 0.52 0.55 | 0.05 0.03 0.05 | 1.45 0.83 | -0.73 -1.10", "Zn1 | 0.73 0.43 2.62 | -0.01 0.00 -0.13 | 0.11 0.04 | 1.35 1.30", "In1 | 2.42 -0.59 -0.59 | -0.07 0.07 0.01 | 0.04 0.03 | 1.94 1.91", "In2 | 0.70 2.39 -0.59 | 0.02 -0.10 0.02 | 0.05 0.03 | 1.94 1.91", "O1 | -2.76 -1.59 -1.64 | -0.01 0.00 0.00 | 0.00 0.00 | -1.29 -1.30", "O2 | -0.89 1.63 -1.74 | -0.01 0.01 -0.03 | 0.02 0.00 | -1.31 -1.33", "O3 | -0.92 -2.68 0.66 | -0.01 0.01 0.01 | 0.00 0.00 | -1.32 -1.32", "O4 | -2.78 0.55 0.67 | -0.01 -0.01 0.01 | 0.00 0.00 | -1.32 -1.33", "O5 | 0.98 -1.58 -1.76 | 0.00 -0.01 -0.03 | 0.02 0.00 | -1.31 -1.33", "O6 | 2.41 1.39 -1.52 | 0.09 0.05 -0.08 | 0.10 0.00 | -1.28 -1.32", "O7 | 2.46 -0.47 2.84 | 0.04 -0.01 0.08 | 0.04 0.01 | -1.32 -1.34", "O8 | 0.82 2.37 2.83 | 0.00 0.04 0.08 | 0.04 0.01 | -1.33 -1.34", "O9 | -0.96 -0.55 2.71 | -0.05 -0.02 0.08 | 0.05 0.00 | -1.32 -1.34", "O10 | 0.84 0.48 4.78 | 0.00 0.00 0.02 | 0.01 0.00 | -1.34 -1.35", "Ga1 | 0.81 2.38 5.02 | 0.00 0.00 -0.03 | 0.00 0.00 | 1.98 1.99", "Ga2 | 2.46 -0.49 5.03 | 0.00 0.01 -0.04 | 0.00 0.00 | 1.98 1.99", "Zn2 | -0.90 -0.52 5.10 | 0.01 0.01 -0.04 | 0.00 0.00 | 1.35 1.35"]}, "curves_in_HSE06": {"columns": "x | Q in u½Å | the cell's energy in eV above its own minimum, of N_O–v_In(-2) | of N_O–v_In(-3). Brackets mark a point that the curve leaves out, as one charge's electrons are changing their state there or before it, and a dash one that wasn't obtained.", "points": ["-2.08 | -5.35 | 2.603 | –", "-1.53 | -3.93 | 1.400 | –", "-1.00 | -2.57 | 0.600 | (2.844)", "-0.48 | -1.24 | 0.140 | 1.658", "0.00 | 0.00 | 0.000 | 0.782", "0.25 | 0.64 | 0.037 | 0.448", "0.50 | 1.29 | 0.150 | 0.203", "0.75 | 1.93 | 0.337 | 0.052", "1.00 | 2.57 | 0.597 | 0.000", "1.41 | 3.63 | 1.175 | 0.149", "1.83 | 4.69 | (1.816) | 0.613", "2.23 | 5.74 | – | 1.415", "2.65 | 6.81 | – | 2.618"]}, "host_crystal": {"primitive_cell_Å": ["6.6346 0.0248 0.0275", "-1.6479 2.8543 0.0000", "1.6985 0.9806 8.6074"], "supercell_matrix": [[-2, -3, 1], [0, 3, -1], [-1, -3, -1]], "nearest_image_Å": 13.2, "means_over_directions_in_r²SCAN": {"optical_permittivity": 4.05, "static_permittivity": 11.9, "mean_longitudinal_optical_phonon_meV": 70}, "masses_of_one_band_and_valley_in_HSE06": {"electron": {"density_of_states": 0.25, "harmonic_mean": 0.25}, "hole": {"density_of_states": 2.1, "harmonic_mean": 1.7}}}, "notes_on_the_results": {"notes_with_values_in_HSE06_unless_they_name_another_method": ["N_O–v_In(-2) is never the lowest charge (a negative U), by at least 0.52 eV: 0 and -3 are equal at 2.54 eV from the valence band's edge.", "In the search for starts this pair at -3 lay above its separated parts at every Fermi level, so there it isn't bound, and would last only while they can't move."]}, "run_times": ["HSE06 relaxation and search for lower electronic states in our DFT code, 3 runs (167 atoms): 27 to 43 s each on one H100.", "HSE06 in our DFT code: both charges' relaxations, the points of both curves, and the searches for lower electronic states (167 atoms): 260 s on one H100.", "HSE06 relaxation of the perfect supercell, and band edges in the primitive cell, in our DFT code (168 atoms): 20 s on one H200.", "HSE06 electron–phonon couplings with the band edges in our DFT code (167 atoms): 216 s on one H100.", "DD-r²SCAN in our DFT code: both charges' relaxations, the points of both curves, and the searches for lower electronic states (167 atoms): 369 s on one H100.", "DD-r²SCAN relaxation of the perfect supercell, and band edges in the primitive cell, in our DFT code (168 atoms): 27 s on one H200.", "HISS in our DFT code: both charges' relaxations, the points of both curves, and the searches for lower electronic states (167 atoms): 349 s on one H100.", "HISS relaxation of the perfect supercell, and band edges in the primitive cell, in our DFT code (168 atoms): 41 s on one H200.", "r²SCAN in our DFT code: both charges' relaxations, the points of both curves, and the searches for lower electronic states (167 atoms): 1,297 s on 32 vCPUs (AMD EPYC 9755).", "r²SCAN relaxation of the perfect supercell, and band edges in the primitive cell, in our DFT code (168 atoms): 18 s on 32 vCPUs (AMD EPYC)."]}